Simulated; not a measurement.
{"formula": "NaSrRhH6", "space_group": "F-43m", "property": "band gap", "method": {"name": "HSE06, without phonons or spin–orbit coupling, but for the values that name the coupling", "program": "dft", "known_error": "In our tests on 13 compounds of Ru, Rh or Os without moments, to which it gave under 2.3 eV, HSE06's gap was always wider than the measured one, by 0.35 eV on average."}, "notes": ["If this gap lies between the filled and the empty d levels of Rh, excitations within that shell can absorb light far below it.", "The change that spin–orbit coupling makes to the gap is from HSE06 made self-consistent with it."], "structure": {"cell": {"a": 7.435}, "sites": [["Na", "4a", 0, 0, 0], ["Sr", "4b", 0.5, 0.5, 0.5], ["Rh", "4c", 0.25, 0.25, 0.25], ["H", "24g", 0.0272, 0.25, 0.25]], "relaxed_in": "r²SCAN", "starting_structure": "a calculated one, made by putting other elements into a structure from the Materials Project or the Crystallography Open Database and relaxing it with the learned potential PET-OMat"}, "values": {"band_gap_eV": 4.36, "gap_type": "indirect", "valence_top_at": "L", "conduction_bottom_at": "X", "least_direct_gap_eV": 4.67, "least_direct_gap_at": "X", "band_gap_with_spin_orbit_eV": 4.3, "least_direct_gap_with_spin_orbit_eV": 4.59}, "ground_state": {"method": "r²SCAN", "program": "dft", "energy_above_hull_meV_per_atom": 0, "band_gap_eV": 3.5, "magnetic_order": "none"}, "run_times": {"this_property": ["HSE06 single point with band energies (9 atoms, 4×4×4 k-mesh, bands at 1 k-point): 8 s on 16 vCPUs (AMD EPYC).", "r²SCAN+SOC single point with band energies (9 atoms, 4×4×4 k-mesh, with a search for the band edges over many further k-points): 5 s on 16 vCPUs (AMD EPYC).", "HSE06+SOC single point (9 atoms, 4×4×4 k-mesh): 21 s on 16 vCPUs (AMD EPYC).", "Together these used 9.1 vCPU-minutes."]}}